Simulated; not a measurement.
{"formula": "Cs2AuVS4", "space_group": "Fddd", "property": "spin–orbit splittings at the band edges", "method": {"name": "r²SCAN with spin–orbit coupling", "program": "dft", "known_error": "In our tests on 11 semiconductors with no atom heavier than tellurium, r²SCAN's split-off energies were typically 5% under the measured ones (in Carrier and Wei, arXiv:cond-mat/0403409), while its gaps are usually too narrow, and its spin splittings have had only one test against measurement (Sakano et al., arXiv:1205.3005)."}, "notes": ["The bands, and so the gap, were made self-consistent with spin–orbit coupling, with no atom moved.", "The crystal has an inversion, which with time reversal keeps every level twofold, so no band's spins are split.", "Coordinates of k are in the reciprocal axes of the conventional cell.", "The remaining notes are on the crystal's structure and ground state.", "The gap in r²SCAN+rVV10 is typically 20 to 30% too narrow, by our tests."], "values": {"r²SCAN_gap_without_the_coupling_eV": 1.24, "r²SCAN_gap_with_the_coupling_eV": 1.22, "valence_top_at": "near k = (0.53, 0.01, 0.01)", "conduction_bottom_at": "Γ", "valence_spin_splitting_meV": 0, "valence_spin_splitting_coefficient_α_eV_Å": 0, "conduction_spin_splitting_meV": 0, "conduction_spin_splitting_coefficient_α_eV_Å": 0}, "structure": {"origin_choice": 2, "cell": {"a": 5.672, "b": 13.945, "c": 23.712}, "sites": [["Cs", "16g", 0.125, 0.125, 0.3016], ["Au", "8a", 0.125, 0.125, 0.125], ["V", "8b", 0.125, 0.125, 0.625], ["S", "32h", 0.0842, 0.2812, 0.821]], "relaxed_in": "r²SCAN+rVV10", "starting_structure": "a calculated one from the Alexandria database"}, "ground_state": {"method": "r²SCAN+rVV10", "program": "dft", "energy_above_hull_meV_per_atom": 16, "magnetic_order": "none"}, "notes_on_the_results": {"notes": ["Without the coupling, neither edge is a threefold level that lies clear of the other bands, so no split-off energy is given."]}, "run_times": {"this_property": ["r²SCAN single point, 2 runs (16 atoms): 20 s (20 k-points) and 30 s (80 k-points) on 4 vCPUs (Intel Xeon).", "r²SCAN single point with band energies, 3 runs (16 atoms, 20 k-points): from 17 s (bands at 47 k-points) to 22 s (bands at 56 k-points) on 16 vCPUs (Intel Xeon), summing to 59 s.", "r²SCAN+SOC single point with band energies (16 atoms, 20 k-points, with a search for the band edges over many further k-points): 51 s on 16 vCPUs (Intel Xeon).", "Together these used 33 vCPU-minutes."]}}